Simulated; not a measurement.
{"material": "amorphous SiO₂/largely crystalline HfO₂ with an oxide layer of 75% Th and 25% Ge", "family": "dipole layers between amorphous silica and largely crystalline hafnia", "design": {"dopant": "Ge", "codopant": "Th", "share": 75}, "added_cations_1e14_per_cm2": {"Ge": 1.81, "Th": 5.44}, "method": "Learned potentials made this structure. NEP89 quenched the two films, and PET-MAD relaxed them, and then, with every mass set to 25 u, melted the middle of the stack at 5000 K, held it at 3200 K for 4.5 ps, cooled it to 1400 K in 9 ps and then to 100 K, and relaxed it. r²SCAN at 500 eV (PAW, Γ point, dipole correction) then relaxed it for up to 12 steps, towards 0.12 eV/Å. Atoms tagged 0 stayed where the potentials put them, and those tagged 2 moved as one body. The undoped stacks' and crystalline oxides' values were calculated beforehand in the DFT code, with the same PAW files. A threshold shift is the vacuum step of a blank, which is the same stack with a layer of HfO₂, less this stack's.", "check_against_measurements": "This method missed its check: for six elements, differences between mean shifts were 0.32 V off, where 0.25 was allowed and predicting no change gives 0.44. That supports a large change's direction, and not its size. The other quantities are unchecked. No measured shift was compared for Ge. No measured shift was compared for Th.", "limits": "There is no silicon channel, gate metal or fixed charge, and the layer was put at the interface by hand. The potentials have no explicit long-range electrostatics. PET-MAD's energies favour large dipoles more than r²SCAN's do, so it probably exaggerates differences between layers. The slab's free faces can set its gap. The melt's height is fixed by an assumed volume for each oxide, which the added thickness mostly repeats.", "note": "This is one small glass. Its step scatters from glass to glass by 0.6 to 1.2 V, depending on the layer, so only the mean of many is a prediction. A state's shares are as the DFT code divides it among the atoms, and another division would give other shares.", "zero_of_the_shifts": "The blank only adds HfO₂ to HfO₂, which should shift nothing, yet its vacuum step lies 0.26 ± 0.05 V from that of the stack with no layer, for an unknown cause. So the zero of these shifts is unsure by about that much, and those from the blank were mostly more negative than the measured ones.", "threshold_shift_of_all_cells_V": {"mean": -0.305, "standard_error": 0.062, "cells": 126, "mean_from_the_stack_with_no_layer": -0.036}, "r2SCAN": {"vacuum_step_hafnia_less_silica_eV": -2.394, "slab_gap_eV": 3.979, "highest_filled_state_shares": {"O": 0.94, "Si": 0.03, "Hf": 0.0, "Ge": 0.0, "Th": 0.02}, "lowest_empty_state_shares": {"O": 0.41, "Si": 0.0, "Hf": 0.58, "Ge": 0.0, "Th": 0.0}, "threshold_shift_V": 1.029, "largest_force_left_eV_per_angstrom": 0.254, "dopants": {"Ge": {"effective_coordination_number": 4.2, "oxygen_bond_angstrom": 1.766, "share_of_its_oxygens_on_Si": 0.75, "share_of_its_oxygens_on_Hf": 0.12}, "Th": {"effective_coordination_number": 5.12, "oxygen_bond_angstrom": 2.315, "share_of_its_oxygens_on_Si": 0.57, "share_of_its_oxygens_on_Hf": 0.26}}, "Si_O_Si_bridges": 40, "oxygens_on_one_Si": 17, "O_O_bonds": 0}, "structure_from_the_learned_potentials": {"cell_angstrom": [10.5, 10.5, 30.0], "elements": "O O O O O Si Si O Si Si Si Si O O O O O O Si O O O Si O Si Si O Si Si O O O O O O Si O O O O Si O O O O Si Si Si O O O Si Si Si O O O O O O O Si O O O Si O O Si Si O O Hf O O O Hf Hf O O O O Hf O O Hf O O Hf O Hf O O O Hf O O O O O Hf Hf O O O O O O O Hf O O O O O O O Hf Hf Hf Hf O O O O O Hf O O Hf Hf O O Hf Hf O O Hf Hf O Hf Hf O O O Ge Th Th O Th O O Th O Th O O Ge O O O O O Th O O O O", "tags": "000111011101001011000011101100111010001100010100101011000010011110001111122112112121112111222211122221122222211211121122211122222212112112111221111111111111111111111111", "positions_angstrom": [[0.65, 7.372, 8.773], [7.923, 1.244, 9.002], [8.606, 9.774, 5.989], [0.802, 1.36, 11.421], [10.308, 6.83, 12.517], [7.654, 6.949, 10.124], [7.054, 9.508, 6.432], [6.393, 7.61, 10.925], [8.182, 2.821, 9.35], [5.249, 6.769, 11.723], [3.577, 5.791, 7.364], [1.362, 6.438, 12.387], [9.646, 9.429, 8.296], [1.666, 3.479, 5.437], [8.918, 7.914, 10.277], [0.365, 2.667, 7.535], [9.499, 2.939, 10.308], [0.193, 3.518, 12.715], [6.63, 6.561, 7.167], [2.725, 1.775, 7.058], [2.504, 6.864, 6.765], [7.392, 6.573, 8.612], [0.642, 2.421, 16.303], [6.789, 2.286, 17.205], [6.873, 9.885, 14.55], [6.426, 0.661, 8.739], [5.595, 0.686, 10.131], [6.925, 4.257, 11.6], [10.016, 9.482, 6.728], [9.395, 3.806, 5.664], [6.936, 3.505, 10.155], [7.974, 5.618, 10.994], [1.716, 5.447, 13.643], [0.58, 0.2, 6.545], [3.455, 10.061, 13.42], [1.262, 1.297, 7.548], [8.175, 3.65, 7.977], [7.003, 2.709, 5.738], [4.106, 6.249, 10.784], [1.656, 5.593, 11.046], [0.353, 3.848, 6.388], [1.536, 0.612, 8.977], [5.041, 6.431, 7.456], [7.205, 5.694, 15.118], [3.737, 4.37, 6.618], [0.61, 4.342, 14.055], [5.783, 1.675, 6.047], [3.136, 2.977, 6.053], [5.961, 5.43, 12.357], [4.432, 2.27, 5.32], [2.924, 10.448, 10.95], [7.929, 3.869, 6.391], [3.045, 5.058, 10.369], [1.421, 0.166, 10.509], [6.676, 9.743, 8.004], [6.801, 7.912, 6.262], [5.627, 1.62, 7.682], [6.175, 0.134, 5.605], [1.271, 3.342, 15.127], [0.434, 5.36, 7.005], [0.163, 8.031, 6.312], [10.204, 8.49, 9.486], [0.501, 9.341, 10.59], [8.075, 3.964, 12.736], [7.159, 2.586, 14.784], [0.928, 6.899, 7.218], [2.892, 5.455, 8.795], [7.207, 5.324, 6.28], [3.359, 8.457, 13.422], [10.089, 2.387, 11.729], [3.482, 3.574, 10.83], [8.935, 1.493, 12.483], [10.263, 2.467, 19.276], [1.583, 0.11, 22.667], [10.327, 8.215, 24.677], [4.944, 6.444, 18.986], [6.803, 7.702, 19.3], [3.33, 1.526, 23.151], [3.208, 9.262, 20.519], [10.307, 1.241, 21.036], [6.831, 0.157, 24.622], [6.032, 2.866, 12.302], [10.328, 6.775, 23.154], [2.982, 9.005, 17.538], [5.164, 3.673, 18.909], [8.55, 4.988, 20.617], [5.078, 7.89, 22.864], [3.36, 6.471, 21.048], [1.632, 0.061, 20.622], [5.246, 8.943, 19.004], [5.079, 9.363, 24.252], [8.59, 5.361, 22.668], [3.329, 0.157, 24.623], [8.576, 7.887, 22.866], [3.525, 2.34, 19.096], [3.415, 1.288, 21.006], [6.814, 3.926, 20.774], [6.825, 8.216, 24.68], [5.079, 2.641, 22.86], [6.831, 5.406, 24.623], [5.08, 4.112, 24.251], [1.602, 5.42, 20.593], [8.502, 8.857, 18.993], [10.332, 5.406, 24.627], [3.33, 5.408, 24.625], [3.33, 8.217, 24.678], [8.59, 0.11, 22.668], [1.582, 5.36, 22.668], [10.332, 0.155, 24.625], [10.142, 7.604, 19.082], [0.734, 3.283, 17.693], [8.58, 2.638, 22.865], [10.267, 6.547, 20.977], [0.132, 9.303, 20.186], [9.476, 2.47, 16.193], [1.579, 7.888, 22.867], [6.896, 9.192, 20.864], [3.437, 7.88, 19.062], [3.328, 6.777, 23.152], [6.827, 6.777, 23.154], [1.58, 9.362, 24.253], [5.177, 1.139, 19.125], [3.295, 8.137, 15.006], [1.606, 1.403, 19.15], [5.084, 0.114, 22.667], [10.331, 2.965, 24.675], [8.58, 9.361, 24.253], [6.828, 2.967, 24.676], [1.582, 2.638, 22.863], [1.582, 4.111, 24.252], [8.62, 10.29, 20.497], [3.332, 2.966, 24.677], [6.911, 1.205, 20.987], [5.008, 5.096, 20.456], [6.829, 1.528, 23.152], [6.767, 6.435, 20.959], [4.054, 1.957, 14.31], [8.583, 4.112, 24.252], [5.163, 10.282, 20.576], [6.605, 0.422, 13.292], [6.838, 2.45, 19.31], [10.331, 1.525, 23.151], [5.081, 5.362, 22.666], [3.024, 4.048, 20.163], [2.223, 7.798, 12.503], [7.418, 2.079, 13.114], [4.919, 3.304, 15.716], [8.395, 6.319, 13.32], [8.539, 6.285, 19.126], [5.494, 7.252, 15.639], [4.773, 7.675, 12.984], [7.293, 8.342, 14.184], [8.654, 5.422, 16.887], [1.204, 0.935, 16.173], [4.242, 1.436, 11.781], [5.547, 9.739, 15.5], [1.607, 6.809, 19.099], [7.957, 1.66, 16.081], [6.956, 7.093, 17.308], [10.484, 4.03, 20.518], [4.434, 5.355, 15.838], [9.817, 5.101, 14.739], [8.072, 0.033, 15.506], [3.229, 10.483, 15.801], [8.644, 1.192, 19.022], [10.037, 6.966, 17.182], [3.617, 2.074, 17.096], [8.54, 3.739, 18.859]]}, "structure_after_r2SCAN": {"cell_angstrom": [10.5, 10.5, 30.0], "elements": "O O O O O Si Si O Si Si Si Si O O O O O O Si O O O Si O Si Si O Si Si O O O O O O Si O O O O Si O O O O Si Si Si O O O Si Si Si O O O O O O O Si O O O Si O O Si Si O O Hf O O O Hf Hf O O O O Hf O O Hf O O Hf O Hf O O O Hf O O O O O Hf Hf O O O O O O O Hf O O O O O O O Hf Hf Hf Hf O O O O O Hf O O Hf Hf O O Hf Hf O O Hf Hf O Hf Hf O O O Ge Th Th O Th O O Th O Th O O Ge O O O O O Th O O O O", "tags": "000111011101001011000011101100111010001100010100101011000010011110001111122112112121112111222211122221122222211211121122211122222212112112111221111111111111111111111111", "positions_angstrom": [[0.65, 7.372, 8.773], [7.923, 1.244, 9.002], [8.606, 9.774, 5.989], [0.978, 1.399, 11.412], [10.454, 6.77, 12.637], [7.739, 6.85, 10.141], [7.054, 9.508, 6.432], [6.497, 7.492, 10.977], [8.23, 2.809, 9.349], [5.378, 6.628, 11.765], [3.577, 5.791, 7.364], [1.516, 6.446, 12.456], [9.646, 9.429, 8.296], [1.666, 3.479, 5.437], [8.979, 7.844, 10.285], [0.365, 2.667, 7.535], [9.562, 2.91, 10.31], [0.356, 3.505, 12.737], [6.63, 6.561, 7.167], [2.725, 1.775, 7.058], [2.504, 6.864, 6.765], [7.392, 6.573, 8.612], [1.102, 2.272, 16.27], [7.466, 2.186, 17.376], [7.303, 9.701, 14.634], [6.426, 0.661, 8.739], [5.605, 0.666, 10.128], [7.056, 4.137, 11.66], [10.016, 9.482, 6.728], [9.395, 3.806, 5.664], [6.985, 3.456, 10.19], [8.079, 5.524, 11.028], [1.953, 5.4, 13.65], [0.58, 0.2, 6.545], [3.821, 10.041, 13.368], [1.262, 1.297, 7.548], [8.175, 3.65, 7.977], [7.003, 2.709, 5.738], [4.251, 6.145, 10.783], [1.769, 5.635, 11.084], [0.353, 3.848, 6.388], [1.536, 0.612, 8.977], [5.041, 6.431, 7.456], [7.491, 5.48, 15.406], [3.737, 4.37, 6.618], [0.878, 4.271, 14.079], [5.783, 1.675, 6.047], [3.136, 2.977, 6.053], [6.05, 5.262, 12.399], [4.432, 2.27, 5.32], [2.989, 10.385, 10.917], [7.929, 3.869, 6.391], [3.107, 5.049, 10.359], [1.481, 0.144, 10.501], [6.676, 9.743, 8.004], [6.801, 7.912, 6.262], [5.627, 1.62, 7.682], [6.175, 0.134, 5.605], [1.633, 3.255, 15.087], [0.434, 5.36, 7.005], [0.163, 8.031, 6.312], [10.216, 8.49, 9.486], [0.518, 9.351, 10.589], [8.209, 3.853, 12.79], [7.524, 2.375, 14.863], [0.928, 6.899, 7.218], [2.892, 5.455, 8.795], [7.207, 5.324, 6.28], [3.612, 8.428, 13.442], [10.231, 2.39, 11.721], [3.514, 3.54, 10.795], [9.154, 1.43, 12.488], [10.995, 2.292, 19.423], [2.36, -0.116, 22.917], [11.104, 7.989, 24.927], [5.763, 6.198, 19.266], [7.587, 7.532, 19.571], [4.107, 1.301, 23.4], [3.897, 9.123, 20.605], [11.053, 1.061, 21.276], [7.608, -0.069, 24.872], [6.214, 2.65, 12.357], [11.105, 6.549, 23.404], [4.247, 8.249, 17.5], [5.925, 3.477, 19.15], [9.311, 4.799, 20.837], [5.856, 7.664, 23.113], [4.14, 6.271, 21.305], [2.367, -0.088, 20.858], [6.007, 8.722, 19.369], [5.856, 9.137, 24.502], [9.367, 5.136, 22.918], [4.106, -0.068, 24.873], [9.353, 7.662, 23.116], [4.303, 2.139, 19.33], [4.187, 1.095, 21.261], [7.577, 3.718, 21.017], [7.602, 7.99, 24.93], [5.856, 2.415, 23.11], [7.608, 5.18, 24.872], [5.857, 3.887, 24.501], [2.366, 5.229, 20.838], [9.274, 8.671, 19.254], [11.109, 5.18, 24.877], [4.107, 5.182, 24.875], [4.107, 7.992, 24.928], [9.368, -0.116, 22.918], [2.359, 5.134, 22.918], [11.109, -0.07, 24.875], [10.895, 7.397, 19.288], [1.247, 3.007, 17.716], [9.357, 2.413, 23.115], [11.023, 6.339, 21.224], [0.916, 9.133, 20.363], [9.968, 2.273, 16.101], [2.356, 7.662, 23.117], [7.69, 9.019, 21.135], [4.257, 7.585, 19.31], [4.105, 6.552, 23.402], [7.604, 6.551, 23.404], [2.357, 9.137, 24.503], [5.948, 0.931, 19.348], [3.582, 8.214, 15.042], [2.36, 1.265, 19.375], [5.861, -0.112, 22.917], [11.108, 2.74, 24.924], [9.357, 9.136, 24.502], [7.605, 2.741, 24.926], [2.359, 2.412, 23.113], [2.359, 3.886, 24.502], [9.395, 10.113, 20.73], [4.109, 2.74, 24.927], [7.678, 1.023, 21.224], [5.788, 4.866, 20.723], [7.606, 1.303, 23.402], [7.555, 6.233, 21.236], [4.542, 1.832, 14.678], [9.36, 3.886, 24.502], [5.928, 10.102, 20.824], [7.014, 0.194, 13.377], [7.606, 2.261, 19.51], [11.108, 1.299, 23.401], [5.858, 5.137, 22.916], [3.793, 3.865, 20.392], [2.379, 7.813, 12.61], [7.619, 1.897, 13.154], [5.488, 3.269, 15.992], [8.56, 6.132, 13.439], [9.261, 6.103, 19.351], [5.713, 7.212, 16.039], [4.939, 7.531, 13.028], [7.624, 8.14, 14.314], [9.139, 5.41, 17.029], [1.757, 0.824, 16.154], [4.268, 1.446, 11.683], [5.992, 9.635, 15.614], [2.371, 6.617, 19.352], [8.443, 1.496, 16.108], [7.591, 7.039, 17.529], [11.276, 3.851, 20.667], [4.78, 5.261, 16.229], [10.12, 5.009, 14.848], [8.509, -0.155, 15.587], [3.813, 10.502, 15.749], [9.393, 1.0, 19.236], [10.712, 6.816, 17.408], [4.302, 1.9, 17.362], [9.262, 3.551, 19.101]]}, "run_times": ["melt and quench of 2 cells with the learned potential PET-MAD, 64 runs (168 atoms): 3,576 to 6,918 s each on 4 vCPUs (AMD EPYC, Intel Xeon).", "r²SCAN relaxation, 127 runs (168 atoms): 183 to 1,219 s each on 16 vCPUs (AMD EPYC, Intel Xeon).", "HSE06 single point, 4 runs (168 atoms): 518 to 1,259 s each on 16 vCPUs (AMD EPYC, Intel Xeon)."]}